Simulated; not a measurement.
{"step": "AlH2Cl* → AlHCl* + H*", "face": "Ru(0001)", "about": "Part of a network of reactions for the thermal atomic layer deposition of Ru on itself. The slab was cut from the crystal at rev-vdW-DF2's lattice (a = 2.711, c = 4.276 Å), and is 6.4 Å thick, with its lowest 50% of atoms held. In rev-vdW-DF2's tests of this slab with Cl, CO and an adatom, a finer k-mesh than the energies' moved an energy of adsorption by up to 0.01 eV (0.5%), a wider cell (where the site was the same) by 0.01 eV (0.6%), and more held layers by 0.07 eV (3.3%), where the percentages are of those energies' mean size.", "method": "Plane-wave PAW DFT in our DFT code. rev-vdW-DF2 made the structures and vibrations, from starts that learned potentials proposed, and r²SCAN+rVV10, optB88-vdW and RPBE are single points on those structures. optB88-vdW is close kin to rev-vdW-DF2, so their agreement shows little, and RPBE has no dispersion, so it binds large fragments too weakly. A star marks what is adsorbed. Each fragment is alone in its cell on a clean face, where a film that grows is crowded and rough. Energies are electronic, with no zero-point energy unless they say so. The slab is Ru64, with its lowest 32 atoms held, in a cell of 1.02 nm² by 22.5 Å, with a dipole correction. Its k-mesh is 2×2 shifted for structures and 3×3 shifted for energies, which are extrapolated from a Gaussian smearing of 0.2 eV. Each energy had a search for lower electronic states. rev-vdW-DF2's also tested for a magnet, and the other methods have spin only where it found one. Wavenumbers are with the slab held still, so by the reduced mass the stretch of a bond to one of its atoms is too low, by up to about half where that atom is much the lighter. Reactants and products are each at their lowest found, and apart, from runs that aren't among those timed here. Free molecules and solids were relaxed in rev-vdW-DF2 too, in cells and meshes of their own, and each method has one cutoff for them and the slab. Atoms count as bonded within 1.22 times the sum of their covalent radii plus 0.1 Å, and hollows of different stacking aren't told apart.", "search": "The learned potential PET-MAD began 18 scans and 40 guesses with the bonds half made, and refined the lowest, which it also tried at 24 other places. Another learned potential climbed from 32 copies of the lowest tops. DFT tried 2 of the lowest paths, and a lower one may exist. Moves between sites and conformers are taken to be faster than the step. One calculator jumped between all these structures, which is the likely cause of any warning on its trajectory's energy.", "known_errors": ["Against 15 barriers of small molecules on Ru, Rh, Ir and NiAl, derived from measurements (three are those of functionals that match molecular beams, one of them RPBE), the mean absolute error was 0.41 eV (46% of the mean size) in rev-vdW-DF2, 0.50 (55%) in r²SCAN+rVV10, 0.35 (39%) in optB88-vdW and 0.16 (18%) in RPBE. On average rev-vdW-DF2 put the 7 from the gas 0.56 eV (77%) too low, the 5 splittings on the surface 0.29 eV (31%) too low and the 3 recombinations 0.28 eV (22%) too high. In rev-vdW-DF2, 29 differences between them of over 0.2 eV (0.87 on average) were 58% off, and 86% had the right sign. So rev-vdW-DF2 missed our pass mark (0.2 eV and 25%, with differences under 50% off and 85% right in sign). RPBE met it. Trends between faces are barely tested. No measured case had a halogen, a precursor or a large ligand, or was on Mo or a silicide.", "In all 26 whole reactions that were checked against tabulated enthalpies (of metal halides, carbonyls and RuO₄), all four methods put the way from the gaseous precursor to the film too far uphill, by a mean 1.6 to 1.9 eV a molecule (47% to 57% of the mean size). Their spread doesn't show this error, and how it's shared among the steps is unknown.", "A random 162 steps were searched again on PET-MAD alone, about three times as hard and from another seed. In rev-vdW-DF2 its top was over 0.1 eV lower (about 14% of a typical barrier) in 24, and that much higher in 11. Only 10 of the lower ones were converged saddles that lead to the products, and those were at most 0.5 eV lower.", "As a test of the program alone, VASP made r²SCAN+rVV10 single points on the same structures for 1099 steps of smaller fragments without spin. Its barriers differed from our DFT code's by a mean 0.004 eV (0.6% of their mean size), and by at most 0.03."], "outcome": "The top is a saddle that was converged on DFT's forces, with a negative curvature along its mode. DFT relaxations from its two sides gave the structures before and after it. Those could stop at 0.05 eV/Å, so either may be a shelf and no true minimum.", "top_above_the_reactants_eV": {"rev-vdW-DF2": 0.06, "r²SCAN+rVV10": 0.08, "optB88-vdW": 0.08, "RPBE": 0.07, "range": "0.02 eV, of values near zero (0.02 eV without RPBE)"}, "top_above_the_free_molecule_eV": {"rev-vdW-DF2": -3.53, "r²SCAN+rVV10": -4.01, "optB88-vdW": -3.36, "RPBE": -2.87, "range": "1.14 eV, 33% of their mean size (0.65 eV without RPBE)", "signs": "agree"}, "reaction_energy_eV": {"rev-vdW-DF2": -0.06, "r²SCAN+rVV10": -0.02, "optB88-vdW": -0.03, "RPBE": -0.04, "range": "0.04 eV, of values near zero (0.04 eV without RPBE)", "signs": "too near zero to tell"}, "rates": {"about": "By transition-state theory, at kT/h over the highest in free energy of the top and the two sides, with no tunnelling, diffusion or count of equivalent paths. Where two fragments meet, a constant is per site, and is to be multiplied by both coverages. The adsorbate's atoms vibrate harmonically on a rigid slab, with imaginary modes and those under 50 cm⁻¹ raised to that, which understates the entropy of what is loosely bound.", "°C": [200, 300, 400], "forward": "In every method its free energy only falls, so it's at the theory's ceiling of kT/h, about 1e13 per s.", "backward": {"rev-vdW-DF2_zero_point_change_to_the_top_eV": -0.04, "rev-vdW-DF2_prefactor_over_the_top_at_300_°C_per_s": "1.7e+13", "log10_rate_constant_per_s": {"rev-vdW-DF2": [12.2, 12.4, 12.6], "r²SCAN+rVV10": [12.5, 12.7, 12.8], "optB88-vdW": [12.5, 12.7, 12.8], "RPBE": [12.4, 12.6, 12.7], "range": [0.3, 0.3, 0.2], "range_without_RPBE": [0.3, 0.3, 0.2]}}, "from_the_gas": {"about": "Of an ideal gas that is trapped at every collision, and then either leaves or takes this step, on 15 sites a nm².", "collisions_per_site_and_s_at_10_Pa": [10000.0, 9100.0, 8400.0], "log10_chance_per_collision": {"rev-vdW-DF2": [0.0, 0.0, 0.0], "r²SCAN+rVV10": [0.0, 0.0, 0.0], "optB88-vdW": [0.0, 0.0, 0.0], "RPBE": [0.0, 0.0, 0.0], "range": [0.0, 0.0, 0.0], "range_without_RPBE": [0.0, 0.0, 0.0]}}}, "in_rev-vdW-DF2": {"apart": {"AlH2Cl*": "Al to 3 Ru; H to 1 Ru (×2)", "AlHCl*": "Al to 3 Ru; H to 1 Ru", "H*": "H to 3 Ru"}, "along_the_path": {"before": {"eV_against_the_top_on_the_structures_mesh": -0.07, "parting_Al1–H3_Å": 1.92, "bonded": "Al to 3 Ru; H to 1 Ru (×2)"}, "top": {"eV_against_the_top_on_the_structures_mesh": 0.0, "parting_Al1–H3_Å": 2.47, "bonded": "Al to 3 Ru; H to 1 Ru (×2)"}, "after": {"eV_against_the_top_on_the_structures_mesh": -0.12, "parting_Al1–H3_Å": 3.27, "bonded": "Al to 3 Ru; H to 3 Ru; H to 1 Ru"}}, "at_the_top": {"bonds_to_the_slab_Å": {"Al1–Ru(s)": [2.5, 2.51, 2.58], "H3–Ru(s)": [1.68], "H4–Ru(s)": [1.68]}, "own_bonds_Å": {"Al1–Cl2": 2.1, "Al1–H4": 1.93}, "bader_charge_e": 0.58, "bader_charges_e": {"Al1": 1.95, "Cl2": -0.8, "H3": -0.2, "H4": -0.37}, "work_function_eV": {"clean": 5.3, "with_it": 5.62}, "d_band_centre_of_the_bonded_atoms_when_clean_eV": -1.46, "largest_move_of_a_slab_atom_Å": 0.09, "wavenumbers_cm-1": "415i 48 56 141 173 180 201 356 564 713 1709 1711", "structure_Å": "Al1 0.00 0.00 1.97; Cl2 -0.14 0.04 4.07; H3 0.34 2.39 1.47; H4 1.68 -0.92 1.70; Ru(s) -1.45 -0.87 0.02; Ru(s) 1.37 -0.86 0.05; Ru(s) -0.04 1.59 0.05"}}, "notes": ["No barrier was sought between the gas and its adsorbed state."], "run_times": ["a search for a fragment's poses with the learned potential PET-MAD (68 atoms): 167 s on 16 vCPUs (AMD EPYC).", "a search for a step's saddles with the learned potential PET-MAD (68 atoms): 292 s on 16 vCPUs (Intel Xeon).", "rev-vdW-DF2 search for a saddle and its ends in our DFT code, with the learned potential PET-MAD choosing the steps (68 atoms): 375 s on 16 vCPUs (AMD EPYC).", "rev-vdW-DF2 relaxation of a slab in our DFT code (64 atoms): 29 s on 16 vCPUs (AMD EPYC).", "rev-vdW-DF2 single point on a slab in our DFT code, with a search for lower electronic states, 3 runs (64 to 68 atoms): 16 to 638 s each on 16 vCPUs (AMD EPYC, Intel Xeon).", "r²SCAN+rVV10 single point on a slab in our DFT code, with a search for lower electronic states, 2 runs (64 to 68 atoms): 130 to 175 s each on 16 vCPUs (AMD EPYC).", "optB88-vdW single point on a slab in our DFT code, with a search for lower electronic states, 2 runs (64 to 68 atoms): 32 to 67 s each on 16 vCPUs (AMD EPYC, Intel Xeon).", "RPBE single point on a slab in our DFT code, with a search for lower electronic states, 2 runs (64 to 68 atoms): 24 to 68 s each on 16 vCPUs (AMD EPYC, Intel Xeon).", "searches for saddles and their ends with a learned potential, and not DFT (68 atoms): 14 s on one shared H100.", "rev-vdW-DF2 force constants of an adsorbate by finite differences in our DFT code (68 atoms): 270 s on 16 vCPUs (AMD EPYC)."]}